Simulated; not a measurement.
{"formula": "ScMgPdAl", "space_group": "F-43m", "property": "plasma frequency and Fermi velocity", "method": {"name": "r²SCAN", "program": "The DFT code and BoltzTraP2 26.3.1", "known_error": "In our tests on 28 metals, its plasma frequencies missed the measured ones by 13% in the median and were mostly too high, most of all in the magnets Fe and FeSn, at 1.7 and 2.6 times the measured."}, "notes": ["BoltzTraP2 interpolated the bands from 256 irreducible k-points. The sums over the Fermi surface are at 300 K, without spin–orbit coupling. The plasma frequency is Drude's, unscreened. All electrons are taken to have one mean free path λ, which isn't calculated. Correlations that make electrons heavier are left out."], "values": {"plasma_frequency_eV": 1.95, "rms_fermi_velocity_1e5_m_per_s": 3.25, "resistivity_times_mean_free_path_1e-16_ohm_m2": 43.9}, "structure": {"cell": {"a": 6.481}, "sites": [["Sc", "4a", 0, 0, 0], ["Mg", "4c", 0.25, 0.25, 0.25], ["Pd", "4d", 0.75, 0.75, 0.75], ["Al", "4b", 0.5, 0.5, 0.5]], "relaxed_in": "r²SCAN", "starting_structure": "a calculated one from the Open Quantum Materials Database"}, "ground_state": {"method": "r²SCAN", "program": "dft", "energy_above_hull_meV_per_atom": 97, "magnetic_order": "none"}, "notes_on_the_results": {"notes": ["On their own k-mesh, these sums have 0.24 states per eV and atom at the Fermi level."]}, "run_times": {"this_property": ["r²SCAN single point with band energies, 5 runs (4 atoms, 9×9×9 k-mesh): from 6 s (bands at 47 k-points) to 14 s (bands at 320 k-points) on 4 vCPUs (Intel Xeon), summing to 51 s.", "BoltzTraP2, band interpolation and Boltzmann transport, 3 runs (4 atoms, 4 bands): from 4 s (47 irreducible k-points) to 6 s (104 irreducible k-points) on 4 vCPUs (AMD EPYC), summing to 15 s.", "Together these used 4.4 vCPU-minutes."]}}